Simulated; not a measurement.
{"formula": "Zn2P2Se6", "space_group": "R-3", "property": "Bader charges", "method": {"name": "r²SCAN+rVV10, with Bader's analysis of the density", "program": "our DFT code", "known_error": "In our tests on over 100 crystals, our DFT code's and VASP's mean charges of an element differed by 0.01 e in the median, and by about 0.3 e at most, in perchlorates, where our DFT code's match a calculation with all the electrons."}, "notes": ["A Bader charge is not an oxidation state: in a salt it's usually smaller, and in an alloy it also counts how the atoms share the space.", "Our own script averages the atoms' charges, and gives any maximum of the density on a bond between two like atoms of a non-metal or metalloid to those atoms.", "The remaining notes are on the crystal's structure and ground state.", "The gap in r²SCAN+rVV10 is typically 20 to 30% too narrow, by our tests."], "caution": "The crystal's structure or ground state is in some doubt; see the notes after the results.", "structure": {"cell": {"a": 6.277, "c": 20.019}, "sites": [["Zn", "6c", 0, 0, 0.1675], ["P", "6c", 0, 0, 0.4445], ["Se", "18f", 0.0035, 0.3313, 0.917]], "relaxed_in": "r²SCAN+rVV10", "starting_structure": "a calculated one from the Open Quantum Materials Database"}, "values": {"mean_charges_e": {"Zn": 0.87, "P": 0.41, "Se": -0.43}, "mean_basin_volumes_Å3": {"Zn": 12.5, "P": 14.8, "Se": 28.8}}, "ground_state": {"method": "r²SCAN+rVV10", "program": "our DFT code", "energy_above_hull_meV_per_atom": 0, "magnetic_order": "none"}, "notes_on_the_results": {"notes": ["The remaining notes are on the crystal's structure and ground state.", "Learned potentials relaxed some other structures of this formula and put them higher, and DFT didn't calculate them, so one may still be lower."]}, "run_times": {"this_property": ["Our DFT code, r²SCAN+rVV10 single point with Bader charges (10 atoms, 196 k-points): 30 s on 4 vCPUs (AMD EPYC)."]}}